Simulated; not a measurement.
{"material": "VPd₂ on AlN(0001)", "family": "contacts to nitride semiconductors", "design": {"semiconductor": "AlN", "face": "(0001)", "contact": "VPd2"}, "name": "VPd₂ on AlN(0001)", "semiconductor": "AlN", "semiconductor_face": "(0001)", "contact": "VPd2", "contact_structure": "relaxed from COD 1523676", "contact_space_group": "Immm", "spin": "none, so any magnetic order is left out", "terminating_element": null, "segregated_element": null, "method": "Periodic cells of alternating semiconductor and contact, each with two interfaces and its own orientation of the contact, which takes the strain. The learned potential PET-MAD chose each cell's endings and arrangement. Our DFT code then relaxed all but the semiconductor's middle in r²SCAN (PAW, 480 eV). A barrier joins r²SCAN's Fermi level to the bulk's HSE06 band edges through the electrostatic potential in that middle, with spin–orbit coupling in the valence edge. It is the named face's, and the interface energy is the mean of that face's and the opposite one's. The interface energy is against the bulk semiconductor and the strained contact, whose strain energy is the learned potential's, at the chemical potentials given, which are in the middle of any range that is left free, and against the pure element for any added atoms. That with no reservoir has each cell at the potentials that favour it least, of those that the two crystals allow. A relaxation has settled once its forces are under 0.12 eV/Å and the next step promises under 0.03 eV, or once they are under 0.35 eV/Å and two steps have gained under 0.03 eV.", "check_against_measurements": {"summary": "This method failed its comparison with measurements on such contacts. Against published electron barriers of 13 contacts on GaN and AlN, it was 1.16 eV off (root mean square), though studies of n-type and p-type layers differ by more than that among themselves. Within one study, the difference between two contacts was 1.00 eV off, which is worse than the 0.42 eV of predicting none. AlGaN₂, BN, most compounds and interface energies are unchecked. That comparison came before the search was made to favour stoichiometric faces, and a rerun of most of its cases was still worse than predicting none. The calculated gaps of GaN and AlN are 3.15 and 5.61 eV, against a measured 3.43 (Liu et al., MRS Proceedings) and 6.02 (Physical Review B 82, 075208, 2010). So these values are this method's, and aren't known to be a real contact's.", "properties": {}}, "notes": ["on this polar face the barrier is rough, as the potential's slope in the semiconductor's middle is followed in a straight line to the face", "every interface is clean and at 0 K; the search lets the outer 3 to 4 Å of each crystal mix, which for a reactive metal can take up most or all of the contact, as that may be only 11 Å thick", "the search is short and can miss the lowest arrangement, and the barriers have no image lowering or band bending", "the k-mesh is shifted to leave out the zone's centre, so states at a band's very edge aren't sampled; a negative barrier means that the Fermi level lies in the band, and its size is rough", "VASP supplied the band edges' small steps from the k-mesh to the true extrema, and the spin–orbit shift", "in choosing the cells, any more or less N than a stoichiometric face has was priced at whichever end of the semiconductor's range of chemical potentials favours it least", "the search could add or remove outer atoms, so the element that meets the contact needn't be the one that usually ends this face"], "electron_barrier_eV": 2.81, "hole_barrier_eV": 2.8, "hse06_band_gap_eV": 5.61, "interface_energy_J_per_m2": 2.01, "interface_energy_with_no_reservoir_J_per_m2": 2.07, "values_are": "means over the cells", "cells_without_a_result": 0, "barrier_standard_error_eV": 0.14, "barrier_standard_error_is": "from the 0.27 eV by which such a contact's cells usually scatter", "chemical_potentials_against_the_elements_eV": {"Al": -1.63, "N": -1.63, "V": -0.42, "Pd": -0.21}, "cells": [{"contact_face": "(013)", "contact_strains_percent": [1.6, 0.7], "area_angstrom2": 58.5, "formula": "Al63N63Pd37V17", "electron_barrier_eV": 2.99, "hole_barrier_eV": 2.62, "interface_energy_J_per_m2": 2.01, "rough_electron_barrier_at_the_opposite_face_eV": 2.82, "k_mesh": [4, 4, 1], "largest_force_eV_per_angstrom": 0.054, "relaxation_settled": true, "thickest_mixed_layer_angstrom": 0.0, "contact_atoms": 54, "contact_atoms_over_3.6_angstrom_from_the_semiconductors": 36, "structure_from_the_learned_potential": {"lattice_angstrom": [[-1.553, 8.069, 0.0], [-6.212, -5.38, 0.0], [0.301, 0.367, 35.983]], "species": ["Pd", "Pd", "V", "V", "V", "Pd", "Pd", "Pd", "Pd", "Pd", "Pd", "Pd", "Pd", "Pd", "V", "V", "Pd", "V", "N", "N", "N", "N", "N", "N", "N", "Al", "Al", "Al", "Al", "Al", "Al", "Al", "N", "N", "N", "N", "N", "N", "N", "Al", "Al", "Al", "Al", "Al", "Al", "Al", "N", "N", "N", "N", "N", "N", "N", "Al", "Al", "Al", "Al", "Al", "Al", "Al", "N", "N", "N", "N", "N", "N", "N", "Al", "Al", "Al", "Al", "Al", "Al", "Al", "N", "N", "N", "N", "N", "N", "N", "Al", "Al", "Al", "Al", "Al", "Al", "Al", "N", "N", "N", "N", "N", "N", "N", "Al", "Al", "Al", "Al", "Al", "Al", "Al", "N", "N", "N", "N", "N", "N", "N", "Al", "Al", "Al", "Al", "Al", "Al", "Al", "N", "N", "N", "N", "N", "N", "N", "Al", "Al", "Al", "Al", "Al", "Al", "Al", "N", "N", "N", "N", "N", "N", "N", "Al", "Al", "Al", "Al", "Al", "Al", "Al", "Pd", "Pd", "Pd", "Pd", "Pd", "Pd", "Pd", "V", "V", "Pd", "Pd", "Pd", "Pd", "V", "Pd", "V", "Pd", "V", "Pd", "Pd", "Pd", "V", "V", "V", "Pd", "Pd", "Pd", "Pd", "Pd", "Pd", "V", "V", "V", "Pd", "Pd", "Pd"], "cartesian_positions_angstrom": [[-6.683, -1.038, -14.566], [-2.59, 2.54, -14.56], [-2.974, 5.207, -14.596], [-7.133, 1.607, -14.549], [-5.16, 3.352, -14.521], [-4.592, 0.724, -14.519], [-4.018, -1.981, -14.423], [-1.91, -0.186, -14.362], [-6.13, -3.737, -14.335], [-4.377, 4.744, -12.463], [-2.318, 6.357, -12.4], [-6.627, 2.929, -12.342], [-1.58, 3.475, -12.279], [-4.051, 2.108, -12.276], [-3.312, -0.413, -12.28], [-5.248, -2.404, -12.2], [-5.888, 0.056, -12.203], [-1.39, 0.928, -11.728], [-3.014, -0.01, -10.351], [-4.697, -2.649, -10.329], [-1.539, 2.561, -10.261], [-0.081, 0.079, -10.272], [-3.111, 5.36, -10.222], [-4.663, 2.676, -10.182], [-6.214, 0.012, -10.117], [-1.57, 4.45, -9.721], [-6.242, 1.819, -9.702], [-4.651, 4.474, -9.705], [-4.65, -0.861, -9.666], [-3.143, 1.794, -9.637], [-1.53, -0.974, -9.632], [-6.179, -3.562, -9.574], [-1.558, 4.453, -7.796], [-4.629, -0.896, -7.787], [-4.677, 4.49, -7.792], [-6.239, 1.808, -7.785], [-3.104, 1.775, -7.761], [-1.549, -0.893, -7.758], [-6.198, -3.572, -7.73], [-6.22, 0.0, -7.212], [-3.105, 5.363, -7.19], [-4.675, 2.69, -7.191], [-1.56, 2.69, -7.152], [-6.212, -5.38, -7.148], [-3.096, -0.004, -7.145], [-4.641, -2.679, -7.146], [-4.656, -2.686, -5.266], [-6.211, -0.004, -5.302], [-3.105, -0.002, -5.266], [-4.661, 2.689, -5.289], [-0.002, 0.0, -5.266], [-1.555, 2.687, -5.268], [-3.106, 5.375, -5.289], [-6.212, -3.586, -4.671], [-1.552, 4.484, -4.681], [-4.663, -0.893, -4.673], [-6.211, 1.788, -4.682], [-1.553, -0.903, -4.673], [-3.111, 1.794, -4.674], [-4.656, 4.48, -4.677], [-6.212, -3.586, -2.781], [-1.553, 4.483, -2.781], [-4.659, -0.897, -2.781], [-6.212, 1.793, -2.781], [-1.553, -0.897, -2.781], [-3.106, 1.793, -2.781], [-4.659, 4.483, -2.781], [-4.659, -2.69, -2.193], [-6.212, 0.0, -2.193], [-3.106, 0.0, -2.193], [-4.659, 2.69, -2.193], [0.0, 0.0, -2.193], [-1.553, 2.69, -2.193], [-3.106, 5.38, -2.193], [-4.659, -2.69, -0.294], [-6.212, 0.0, -0.294], [-3.106, 0.0, -0.294], [-4.659, 2.69, -0.294], [0.0, 0.0, -0.294], [-1.553, 2.69, -0.294], [-3.106, 5.38, -0.294], [-6.212, -3.586, 0.294], [-1.553, 4.483, 0.294], [-4.659, -0.897, 0.294], [-6.212, 1.793, 0.294], [-1.553, -0.897, 0.294], [-3.106, 1.793, 0.294], [-4.659, 4.483, 0.294], [-6.212, -3.586, 2.193], [-1.553, 4.483, 2.193], [-4.659, -0.897, 2.193], [-6.212, 1.793, 2.193], [-1.553, -0.897, 2.193], [-3.106, 1.793, 2.193], [-4.659, 4.483, 2.193], [-4.659, -2.69, 2.781], [-6.212, 0.0, 2.781], [-3.106, 0.0, 2.781], [-4.659, 2.69, 2.781], [0.0, 0.0, 2.781], [-1.553, 2.69, 2.781], [-3.106, 5.38, 2.781], [-4.66, -2.69, 4.686], [-6.209, 0.001, 4.687], [-3.107, -0.002, 4.691], [-4.661, 2.69, 4.69], [-0.0, 0.003, 4.686], [-1.55, 2.688, 4.687], [-3.107, 5.381, 4.687], [-6.208, -3.587, 5.272], [-1.552, 4.483, 5.259], [-4.66, -0.9, 5.269], [-6.217, 1.793, 5.266], [-1.55, -0.895, 5.266], [-3.105, 1.794, 5.26], [-4.662, 4.486, 5.264], [-1.55, 4.485, 7.162], [-3.102, 1.798, 7.17], [-1.546, -0.893, 7.179], [-4.663, 4.486, 7.176], [-6.226, 1.794, 7.18], [-4.66, -0.905, 7.188], [-6.202, -3.583, 7.194], [-4.667, 2.687, 7.722], [-3.103, 0.002, 7.728], [-3.101, 5.376, 7.733], [-1.547, 2.7, 7.739], [-6.217, -0.001, 7.747], [-0.005, 0.008, 7.771], [-4.652, -2.693, 7.773], [-4.676, 2.67, 9.632], [-3.104, 5.369, 9.645], [-3.104, 0.012, 9.647], [-1.549, 2.708, 9.659], [-6.208, -0.011, 9.67], [-0.019, 0.022, 9.721], [-4.635, -2.698, 9.745], [-3.115, 1.815, 10.192], [-1.571, -0.918, 10.27], [-4.638, -0.882, 10.257], [-4.623, 4.435, 10.28], [-6.228, 1.773, 10.286], [-1.559, 4.494, 10.31], [-6.225, -3.548, 10.34], [-1.314, 6.092, 12.548], [-3.357, 4.247, 12.542], [-5.522, 2.618, 12.561], [-2.4, -1.161, 12.594], [-0.71, 3.281, 12.594], [-2.799, 1.522, 12.672], [-4.964, -0.174, 12.69], [-4.444, -2.88, 12.81], [-0.293, 0.559, 12.863], [-5.956, -3.26, 14.872], [-4.883, 3.936, 14.895], [-3.939, -1.414, 14.898], [-6.926, 2.083, 14.897], [-6.525, -0.618, 14.855], [-2.8, 5.684, 14.91], [-2.317, 3.032, 14.857], [-1.822, 0.353, 14.91], [-4.342, 1.294, 14.894], [-5.884, 0.87, 17.014], [-1.757, 4.469, 17.032], [-3.833, 2.692, 17.028], [-4.348, 5.385, 17.101], [-6.414, 3.555, 17.096], [-2.254, 7.161, 17.097], [-1.223, 1.76, 17.148], [-3.293, -0.026, 17.163], [-5.367, -1.832, 17.153], [-0.163, 0.559, 19.302], [-2.23, -1.231, 19.298], [-4.328, -3.039, 19.302], [-4.812, -0.384, 19.3], [-0.691, 3.206, 19.304], [-2.729, 1.434, 19.305], [-3.272, 4.122, 19.278], [-5.309, 2.297, 19.283], [-1.176, 5.9, 19.264]]}, "structure_relaxed_in_r2scan": {"lattice_angstrom": [[-1.553, 8.069, 0.0], [-6.212, -5.38, 0.0], [0.332, 0.356, 35.97]], "species": ["Pd", "Pd", "V", "V", "V", "Pd", "Pd", "Pd", "Pd", "Pd", "Pd", "Pd", "Pd", "Pd", "V", "V", "Pd", "V", "N", "N", "N", "N", "N", "N", "N", "Al", "Al", "Al", "Al", "Al", "Al", "Al", "N", "N", "N", "N", "N", "N", "N", "Al", "Al", "Al", "Al", "Al", "Al", "Al", "N", "N", "N", "N", "N", "N", "N", "Al", "Al", "Al", "Al", "Al", "Al", "Al", "N", "N", "N", "N", "N", "N", "N", "Al", "Al", "Al", "Al", "Al", "Al", "Al", "N", "N", "N", "N", "N", "N", "N", "Al", "Al", "Al", "Al", "Al", "Al", "Al", "N", "N", "N", "N", "N", "N", "N", "Al", "Al", "Al", "Al", "Al", "Al", "Al", "N", "N", "N", "N", "N", "N", "N", "Al", "Al", "Al", "Al", "Al", "Al", "Al", "N", "N", "N", "N", "N", "N", "N", "Al", "Al", "Al", "Al", "Al", "Al", "Al", "N", "N", "N", "N", "N", "N", "N", "Al", "Al", "Al", "Al", "Al", "Al", "Al", "Pd", "Pd", "Pd", "Pd", "Pd", "Pd", "Pd", "V", "V", "Pd", "Pd", "Pd", "Pd", "V", "Pd", "V", "Pd", "V", "Pd", "Pd", "Pd", "V", "V", "V", "Pd", "Pd", "Pd", "Pd", "Pd", "Pd", "V", "V", "V", "Pd", "Pd", "Pd"], "cartesian_positions_angstrom": [[-6.717, -0.99, -14.549], [-2.605, 2.59, -14.55], [-3.002, 5.247, -14.61], [-7.136, 1.686, -14.554], [-5.198, 3.404, -14.504], [-4.593, 0.766, -14.507], [-4.042, -1.928, -14.387], [-1.926, -0.166, -14.35], [-6.162, -3.694, -14.3], [-4.34, 4.788, -12.447], [-2.278, 6.359, -12.438], [-6.613, 2.974, -12.343], [-1.495, 3.37, -12.255], [-4.086, 2.159, -12.239], [-3.358, -0.279, -12.313], [-5.195, -2.384, -12.168], [-5.888, 0.077, -12.185], [-1.384, 0.898, -11.748], [-3.02, 0.004, -10.336], [-4.699, -2.655, -10.31], [-1.538, 2.597, -10.211], [-0.068, 0.06, -10.256], [-3.116, 5.362, -10.224], [-4.665, 2.681, -10.157], [-6.216, 0.009, -10.099], [-1.573, 4.456, -9.706], [-6.243, 1.817, -9.692], [-4.652, 4.479, -9.694], [-4.639, -0.851, -9.678], [-3.132, 1.802, -9.638], [-1.535, -0.967, -9.643], [-6.185, -3.568, -9.58], [-1.56, 4.462, -7.772], [-4.63, -0.898, -7.777], [-4.674, 4.489, -7.773], [-6.235, 1.805, -7.768], [-3.102, 1.775, -7.747], [-1.551, -0.894, -7.752], [-6.197, -3.578, -7.719], [-6.216, -0.001, -7.212], [-3.106, 5.367, -7.187], [-4.672, 2.689, -7.191], [-1.558, 2.691, -7.159], [-6.212, -5.382, -7.151], [-3.097, -0.005, -7.148], [-4.642, -2.679, -7.148], [-4.656, -2.687, -5.26], [-6.209, -0.003, -5.292], [-3.105, -0.002, -5.26], [-4.66, 2.69, -5.281], [-0.002, -0.001, -5.26], [-1.554, 2.688, -5.264], [-3.106, 5.377, -5.279], [-6.212, -3.586, -4.676], [-1.55, 4.485, -4.686], [-4.662, -0.893, -4.677], [-6.21, 1.789, -4.686], [-1.553, -0.902, -4.676], [-3.109, 1.795, -4.68], [-4.656, 4.48, -4.68], [-6.212, -3.586, -2.781], [-1.553, 4.483, -2.781], [-4.659, -0.897, -2.781], [-6.212, 1.793, -2.781], [-1.553, -0.897, -2.781], [-3.106, 1.793, -2.781], [-4.659, 4.483, -2.781], [-4.659, -2.69, -2.193], [-6.212, 0.0, -2.193], [-3.106, 0.0, -2.193], [-4.659, 2.69, -2.193], [0.0, 0.0, -2.193], [-1.553, 2.69, -2.193], [-3.106, 5.38, -2.193], [-4.659, -2.69, -0.294], [-6.212, 0.0, -0.294], [-3.106, 0.0, -0.294], [-4.659, 2.69, -0.294], [0.0, 0.0, -0.294], [-1.553, 2.69, -0.294], [-3.106, 5.38, -0.294], [-6.212, -3.586, 0.294], [-1.553, 4.483, 0.294], [-4.659, -0.897, 0.294], [-6.212, 1.793, 0.294], [-1.553, -0.897, 0.294], [-3.106, 1.793, 0.294], [-4.659, 4.483, 0.294], [-6.212, -3.586, 2.193], [-1.553, 4.483, 2.193], [-4.659, -0.897, 2.193], [-6.212, 1.793, 2.193], [-1.553, -0.897, 2.193], [-3.106, 1.793, 2.193], [-4.659, 4.483, 2.193], [-4.659, -2.69, 2.781], [-6.212, 0.0, 2.781], [-3.106, 0.0, 2.781], [-4.659, 2.69, 2.781], [0.0, 0.0, 2.781], [-1.553, 2.69, 2.781], [-3.106, 5.38, 2.781], [-4.662, -2.69, 4.68], [-6.211, 0.004, 4.679], [-3.108, -0.002, 4.682], [-4.663, 2.691, 4.682], [-0.002, 0.003, 4.681], [-1.55, 2.688, 4.68], [-3.108, 5.382, 4.68], [-6.209, -3.588, 5.28], [-1.552, 4.485, 5.262], [-4.663, -0.899, 5.273], [-6.219, 1.796, 5.275], [-1.552, -0.894, 5.273], [-3.107, 1.794, 5.262], [-4.662, 4.486, 5.27], [-1.55, 4.487, 7.15], [-3.108, 1.797, 7.156], [-1.551, -0.892, 7.176], [-4.663, 4.485, 7.17], [-6.229, 1.797, 7.18], [-4.666, -0.902, 7.176], [-6.204, -3.586, 7.19], [-4.666, 2.686, 7.745], [-3.111, 0.004, 7.745], [-3.099, 5.374, 7.749], [-1.554, 2.701, 7.743], [-6.22, 0.0, 7.765], [-0.011, 0.006, 7.796], [-4.65, -2.69, 7.785], [-4.669, 2.67, 9.636], [-3.094, 5.367, 9.635], [-3.116, 0.012, 9.634], [-1.559, 2.708, 9.629], [-6.216, -0.003, 9.663], [-0.027, 0.018, 9.737], [-4.631, -2.694, 9.723], [-3.104, 1.808, 10.23], [-1.595, -0.924, 10.287], [-4.649, -0.881, 10.288], [-4.617, 4.442, 10.283], [-6.225, 1.781, 10.307], [-1.554, 4.483, 10.333], [-6.228, -3.535, 10.313], [-1.303, 6.03, 12.566], [-3.375, 4.212, 12.547], [-5.543, 2.585, 12.596], [-2.355, -1.171, 12.638], [-0.685, 3.226, 12.587], [-2.793, 1.51, 12.696], [-4.931, -0.233, 12.727], [-4.395, -2.84, 12.829], [-0.312, 0.536, 12.838], [-5.934, -3.284, 14.844], [-4.873, 3.912, 14.895], [-3.895, -1.449, 14.917], [-6.937, 2.058, 14.892], [-6.492, -0.658, 14.823], [-2.788, 5.653, 14.91], [-2.285, 3.005, 14.833], [-1.795, 0.332, 14.91], [-4.363, 1.271, 14.928], [-5.859, 0.861, 17.018], [-1.731, 4.46, 17.029], [-3.792, 2.676, 17.019], [-4.316, 5.385, 17.113], [-6.381, 3.537, 17.087], [-2.241, 7.15, 17.102], [-1.195, 1.739, 17.135], [-3.284, -0.036, 17.165], [-5.357, -1.858, 17.142], [-0.139, 0.582, 19.313], [-2.213, -1.214, 19.315], [-4.317, -3.024, 19.321], [-4.814, -0.376, 19.295], [-0.695, 3.239, 19.293], [-2.7, 1.47, 19.292], [-3.273, 4.14, 19.266], [-5.298, 2.311, 19.266], [-1.17, 5.923, 19.251]]}}, {"contact_face": "(110)", "contact_strains_percent": [2.0, -0.5], "area_angstrom2": 58.5, "formula": "Al63N63Pd43V20", "electron_barrier_eV": 2.91, "hole_barrier_eV": 2.7, "interface_energy_J_per_m2": 2.03, "rough_electron_barrier_at_the_opposite_face_eV": 2.9, "k_mesh": [4, 4, 1], "largest_force_eV_per_angstrom": 0.092, "relaxation_settled": true, "thickest_mixed_layer_angstrom": 0.0, "contact_atoms": 63, "contact_atoms_over_3.6_angstrom_from_the_semiconductors": 45, "structure_from_the_learned_potential": {"lattice_angstrom": [[-1.553, 8.069, 0.0], [-6.212, -5.38, 0.0], [-3.114, -1.794, 38.136]], "species": ["V", "V", "V", "Pd", "Pd", "Pd", "Pd", "Pd", "Pd", "Pd", "Pd", "Pd", "Pd", "Pd", "Pd", "V", "V", "V", "N", "N", "N", "N", "N", "N", "N", "Al", "Al", "Al", "Al", "Al", "Al", "Al", "N", "N", "N", "N", "N", "N", "N", "Al", "Al", "Al", "Al", "Al", "Al", "Al", "N", "N", "N", "N", "N", "N", "N", "Al", "Al", "Al", "Al", "Al", "Al", "Al", "N", "N", "N", "N", "N", "N", "N", "Al", "Al", "Al", "Al", "Al", "Al", "Al", "N", "N", "N", "N", "N", "N", "N", "Al", "Al", "Al", "Al", "Al", "Al", "Al", "N", "N", "N", "N", "N", "N", "N", "Al", "Al", "Al", "Al", "Al", "Al", "Al", "N", "N", "N", "N", "N", "N", "N", "Al", "Al", "Al", "Al", "Al", "Al", "Al", "N", "N", "N", "N", "N", "N", "N", "Al", "Al", "Al", "Al", "Al", "Al", "Al", "N", "N", "N", "N", "N", "N", "N", "Al", "Al", "Al", "Al", "Al", "Al", "Al", "Pd", "Pd", "Pd", "Pd", "Pd", "Pd", "Pd", "V", "V", "Pd", "Pd", "Pd", "Pd", "Pd", "Pd", "V", "V", "V", "V", "V", "V", "Pd", "Pd", "Pd", "Pd", "Pd", "Pd", "V", "V", "V", "Pd", "Pd", "Pd", "Pd", "Pd", "Pd", "V", "V", "V", "Pd", "Pd", "Pd", "Pd", "Pd", "Pd"], "cartesian_positions_angstrom": [[-2.962, 2.996, -14.518], [-4.552, -1.435, -14.522], [-7.655, 2.026, -14.46], [-5.594, 3.792, -14.46], [-7.158, -0.656, -14.451], [-5.049, 1.201, -14.462], [-3.611, 5.744, -14.442], [-2.394, 0.301, -14.425], [-6.54, -3.221, -14.407], [-3.784, -2.685, -12.329], [-6.644, 0.786, -12.308], [-2.668, 4.52, -12.318], [-4.006, -0.002, -12.31], [-2.017, 1.924, -12.308], [-5.717, -4.68, -12.289], [-4.65, 2.655, -12.272], [-1.56, -0.982, -12.044], [-6.242, -1.782, -11.759], [-4.658, 2.686, -10.332], [-4.753, -2.645, -10.288], [-1.447, 2.747, -10.27], [-6.218, -0.127, -10.258], [-0.068, -0.055, -10.233], [-3.124, 5.471, -10.24], [-3.026, -0.037, -10.227], [-6.234, 1.737, -9.758], [-3.053, 1.792, -9.753], [-4.684, 4.522, -9.748], [-4.601, -0.876, -9.638], [-6.215, -3.652, -9.628], [-1.614, 4.522, -9.63], [-1.557, -0.896, -9.479], [-6.209, 1.777, -7.838], [-3.094, 1.801, -7.837], [-4.672, 4.488, -7.836], [-4.649, -0.89, -7.76], [-6.205, -3.6, -7.756], [-1.572, 4.484, -7.756], [-1.551, -0.896, -7.657], [-4.659, 2.688, -7.223], [-6.216, -0.001, -7.176], [-1.554, 2.686, -7.172], [-4.655, -2.689, -7.17], [-3.116, 0.027, -7.143], [-7.734, 2.681, -7.14], [-3.127, 5.358, -7.139], [-4.656, -2.69, -5.281], [-6.215, 0.001, -5.284], [-3.111, 0.012, -5.264], [-4.659, 2.689, -5.314], [0.014, -0.004, -5.263], [-1.554, 2.685, -5.282], [-3.116, 5.368, -5.262], [-6.21, -3.587, -4.673], [-1.554, 4.48, -4.674], [-4.661, -0.896, -4.674], [-6.203, 1.79, -4.672], [-1.554, -0.897, -4.676], [-3.11, 1.801, -4.672], [-4.665, 4.474, -4.671], [-6.212, -3.586, -2.781], [-1.553, 4.483, -2.781], [-4.659, -0.897, -2.781], [-6.212, 1.793, -2.781], [-1.553, -0.897, -2.781], [-3.106, 1.793, -2.781], [-4.659, 4.483, -2.781], [-4.659, -2.69, -2.193], [-6.212, 0.0, -2.193], [-3.106, 0.0, -2.193], [-4.659, 2.69, -2.193], [0.0, 0.0, -2.193], [-1.553, 2.69, -2.193], [-3.106, 5.38, -2.193], [-4.659, -2.69, -0.294], [-6.212, 0.0, -0.294], [-3.106, 0.0, -0.294], [-4.659, 2.69, -0.294], [0.0, 0.0, -0.294], [-1.553, 2.69, -0.294], [-3.106, 5.38, -0.294], [-6.212, -3.586, 0.294], [-1.553, 4.483, 0.294], [-4.659, -0.897, 0.294], [-6.212, 1.793, 0.294], [-1.553, -0.897, 0.294], [-3.106, 1.793, 0.294], [-4.659, 4.483, 0.294], [-6.212, -3.586, 2.193], [-1.553, 4.483, 2.193], [-4.659, -0.897, 2.193], [-6.212, 1.793, 2.193], [-1.553, -0.897, 2.193], [-3.106, 1.793, 2.193], [-4.659, 4.483, 2.193], [-4.659, -2.69, 2.781], [-6.212, 0.0, 2.781], [-3.106, 0.0, 2.781], [-4.659, 2.69, 2.781], [0.0, 0.0, 2.781], [-1.553, 2.69, 2.781], [-3.106, 5.38, 2.781], [-4.661, -2.689, 4.686], [-6.21, -0.001, 4.687], [-3.109, -0.003, 4.69], [-4.659, 2.692, 4.689], [0.0, 0.004, 4.687], [-1.549, 2.687, 4.688], [-3.106, 5.379, 4.688], [-6.208, -3.585, 5.276], [-1.552, 4.481, 5.262], [-4.662, -0.901, 5.273], [-6.214, 1.793, 5.262], [-1.55, -0.895, 5.264], [-3.104, 1.793, 5.259], [-4.664, 4.488, 5.265], [-3.104, 1.793, 7.166], [-1.552, 4.479, 7.168], [-6.216, 1.793, 7.17], [-1.546, -0.894, 7.174], [-4.667, 4.492, 7.178], [-4.665, -0.904, 7.195], [-6.2, -3.581, 7.199], [-4.661, 2.692, 7.719], [-3.104, -0.002, 7.729], [-3.103, 5.377, 7.731], [-6.222, 0.005, 7.746], [-1.553, 2.691, 7.746], [-6.208, -5.377, 7.757], [-4.653, -2.689, 7.788], [-4.657, 2.689, 9.624], [-3.103, 5.373, 9.639], [-3.104, -0.009, 9.642], [-1.566, 2.685, 9.666], [-6.234, 0.014, 9.671], [-6.208, -5.372, 9.691], [-4.642, -2.687, 9.778], [-3.131, 1.779, 10.226], [-1.553, -0.907, 10.239], [-4.665, -0.858, 10.278], [-6.19, 1.808, 10.279], [-1.573, 4.47, 10.292], [-4.618, 4.449, 10.304], [-6.241, -3.566, 10.328], [-5.39, 2.78, 12.548], [-3.238, 4.554, 12.556], [-6.842, -1.754, 12.608], [-4.898, 0.056, 12.61], [-2.267, -0.903, 12.643], [-6.368, -4.463, 12.679], [-2.778, 1.831, 12.666], [-4.377, -2.648, 12.824], [-1.265, 6.283, 12.934], [-4.848, 4.252, 14.852], [-3.84, -1.19, 14.89], [-6.872, 2.394, 14.921], [-2.243, 3.325, 14.9], [-6.392, -0.223, 14.927], [-1.754, 0.639, 14.929], [-4.293, 1.556, 14.865], [-5.885, -2.979, 14.894], [-2.789, 6.027, 14.891], [-2.812, -2.346, 17.046], [-5.966, 1.21, 17.144], [-1.258, 2.125, 17.058], [-3.383, 0.364, 17.087], [-4.895, -4.113, 17.112], [-1.826, 4.845, 17.105], [-3.875, 2.971, 17.07], [-5.421, -1.507, 17.121], [-0.755, -0.601, 17.108], [-4.489, -2.669, 19.337], [-1.359, 6.284, 19.295], [-2.915, 1.803, 19.285], [-4.977, 0.043, 19.306], [-0.322, 0.956, 19.286], [-3.463, 4.531, 19.275], [-5.481, 2.662, 19.301], [-0.849, 3.568, 19.284], [-2.385, -0.915, 19.282], [-6.072, -2.954, 21.489], [-2.963, 5.965, 21.47], [-4.526, 1.482, 21.524], [-6.583, -0.277, 21.487], [-1.92, 0.654, 21.476], [-5.06, 4.22, 21.508], [-7.104, 2.355, 21.489], [-2.461, 3.266, 21.471], [-3.953, -1.212, 21.51]]}, "structure_relaxed_in_r2scan": {"lattice_angstrom": [[-1.553, 8.069, 0.0], [-6.212, -5.38, 0.0], [-3.007, -1.659, 38.127]], "species": ["V", "V", "V", "Pd", "Pd", "Pd", "Pd", "Pd", "Pd", "Pd", "Pd", "Pd", "Pd", "Pd", "Pd", "V", "V", "V", "N", "N", "N", "N", "N", "N", "N", "Al", "Al", "Al", "Al", "Al", "Al", "Al", "N", "N", "N", "N", "N", "N", "N", "Al", "Al", "Al", "Al", "Al", "Al", "Al", "N", "N", "N", "N", "N", "N", "N", "Al", "Al", "Al", "Al", "Al", "Al", "Al", "N", "N", "N", "N", "N", "N", "N", "Al", "Al", "Al", "Al", "Al", "Al", "Al", "N", "N", "N", "N", "N", "N", "N", "Al", "Al", "Al", "Al", "Al", "Al", "Al", "N", "N", "N", "N", "N", "N", "N", "Al", "Al", "Al", "Al", "Al", "Al", "Al", "N", "N", "N", "N", "N", "N", "N", "Al", "Al", "Al", "Al", "Al", "Al", "Al", "N", "N", "N", "N", "N", "N", "N", "Al", "Al", "Al", "Al", "Al", "Al", "Al", "N", "N", "N", "N", "N", "N", "N", "Al", "Al", "Al", "Al", "Al", "Al", "Al", "Pd", "Pd", "Pd", "Pd", "Pd", "Pd", "Pd", "V", "V", "Pd", "Pd", "Pd", "Pd", "Pd", "Pd", "V", "V", "V", "V", "V", "V", "Pd", "Pd", "Pd", "Pd", "Pd", "Pd", "V", "V", "V", "Pd", "Pd", "Pd", "Pd", "Pd", "Pd", "V", "V", "V", "Pd", "Pd", "Pd", "Pd", "Pd", "Pd"], "cartesian_positions_angstrom": [[-2.956, 2.962, -14.498], [-4.566, -1.467, -14.467], [-7.668, 1.983, -14.389], [-5.579, 3.739, -14.43], [-7.164, -0.692, -14.404], [-5.027, 1.146, -14.45], [-3.622, 5.7, -14.495], [-2.41, 0.289, -14.447], [-6.53, -3.265, -14.401], [-3.8, -2.676, -12.35], [-6.552, 0.75, -12.288], [-2.687, 4.579, -12.281], [-3.863, 0.034, -12.228], [-1.946, 1.949, -12.297], [-5.646, -4.701, -12.251], [-4.622, 2.633, -12.216], [-1.419, -0.966, -12.431], [-6.197, -1.744, -11.825], [-4.649, 2.698, -10.306], [-4.725, -2.646, -10.258], [-1.473, 2.732, -10.259], [-6.215, -0.1, -10.235], [-0.029, -0.021, -10.215], [-3.108, 5.411, -10.197], [-3.099, 0.004, -10.132], [-6.231, 1.746, -9.73], [-3.057, 1.803, -9.71], [-4.679, 4.529, -9.727], [-4.624, -0.88, -9.612], [-6.21, -3.627, -9.636], [-1.595, 4.506, -9.628], [-1.565, -0.894, -9.6], [-6.204, 1.781, -7.806], [-3.098, 1.818, -7.788], [-4.678, 4.487, -7.802], [-4.663, -0.898, -7.724], [-6.213, -3.592, -7.744], [-1.559, 4.483, -7.737], [-1.551, -0.896, -7.716], [-4.661, 2.694, -7.2], [-6.215, 0.001, -7.165], [-1.553, 2.692, -7.161], [-4.661, -2.693, -7.162], [-3.107, 0.02, -7.174], [-7.75, 2.68, -7.168], [-3.122, 5.372, -7.169], [-4.658, -2.691, -5.265], [-6.215, 0.005, -5.267], [-3.107, 0.009, -5.271], [-4.661, 2.691, -5.29], [0.007, -0.003, -5.269], [-1.552, 2.689, -5.264], [-3.115, 5.375, -5.269], [-6.211, -3.588, -4.679], [-1.556, 4.485, -4.681], [-4.659, -0.894, -4.684], [-6.208, 1.794, -4.678], [-1.555, -0.896, -4.686], [-3.109, 1.797, -4.681], [-4.662, 4.479, -4.678], [-6.212, -3.586, -2.781], [-1.553, 4.483, -2.781], [-4.659, -0.897, -2.781], [-6.212, 1.793, -2.781], [-1.553, -0.897, -2.781], [-3.106, 1.793, -2.781], [-4.659, 4.483, -2.781], [-4.659, -2.69, -2.193], [-6.212, 0.0, -2.193], [-3.106, 0.0, -2.193], [-4.659, 2.69, -2.193], [0.0, 0.0, -2.193], [-1.553, 2.69, -2.193], [-3.106, 5.38, -2.193], [-4.659, -2.69, -0.294], [-6.212, 0.0, -0.294], [-3.106, 0.0, -0.294], [-4.659, 2.69, -0.294], [0.0, 0.0, -0.294], [-1.553, 2.69, -0.294], [-3.106, 5.38, -0.294], [-6.212, -3.586, 0.294], [-1.553, 4.483, 0.294], [-4.659, -0.897, 0.294], [-6.212, 1.793, 0.294], [-1.553, -0.897, 0.294], [-3.106, 1.793, 0.294], [-4.659, 4.483, 0.294], [-6.212, -3.586, 2.193], [-1.553, 4.483, 2.193], [-4.659, -0.897, 2.193], [-6.212, 1.793, 2.193], [-1.553, -0.897, 2.193], [-3.106, 1.793, 2.193], [-4.659, 4.483, 2.193], [-4.659, -2.69, 2.781], [-6.212, 0.0, 2.781], [-3.106, 0.0, 2.781], [-4.659, 2.69, 2.781], [0.0, 0.0, 2.781], [-1.553, 2.69, 2.781], [-3.106, 5.38, 2.781], [-4.663, -2.691, 4.68], [-6.213, -0.003, 4.681], [-3.112, -0.006, 4.683], [-4.662, 2.689, 4.683], [-0.002, 0.0, 4.681], [-1.552, 2.684, 4.681], [-3.108, 5.376, 4.682], [-6.21, -3.588, 5.279], [-1.554, 4.478, 5.267], [-4.665, -0.904, 5.278], [-6.217, 1.789, 5.267], [-1.554, -0.898, 5.268], [-3.107, 1.789, 5.263], [-4.666, 4.485, 5.269], [-3.108, 1.786, 7.158], [-1.555, 4.473, 7.164], [-6.22, 1.787, 7.166], [-1.554, -0.899, 7.166], [-4.672, 4.487, 7.171], [-4.671, -0.909, 7.188], [-6.205, -3.588, 7.188], [-4.662, 2.686, 7.729], [-3.112, -0.008, 7.75], [-3.107, 5.372, 7.742], [-6.226, -0.002, 7.767], [-1.558, 2.681, 7.759], [-6.215, -5.384, 7.767], [-4.661, -2.694, 7.805], [-4.654, 2.688, 9.617], [-3.103, 5.37, 9.631], [-3.116, -0.013, 9.644], [-1.567, 2.67, 9.656], [-6.24, 0.013, 9.677], [-6.214, -5.386, 9.677], [-4.652, -2.692, 9.762], [-3.132, 1.773, 10.26], [-1.563, -0.914, 10.256], [-4.674, -0.866, 10.316], [-6.189, 1.815, 10.271], [-1.575, 4.454, 10.304], [-4.624, 4.452, 10.293], [-6.242, -3.582, 10.343], [-5.424, 2.758, 12.584], [-3.289, 4.525, 12.571], [-6.904, -1.732, 12.646], [-4.905, 0.042, 12.662], [-2.294, -0.897, 12.656], [-6.423, -4.47, 12.689], [-2.826, 1.833, 12.702], [-4.438, -2.664, 12.891], [-1.327, 6.284, 12.949], [-4.834, 4.249, 14.87], [-3.824, -1.183, 14.93], [-6.881, 2.399, 14.914], [-2.259, 3.322, 14.933], [-6.403, -0.241, 14.921], [-1.765, 0.645, 14.928], [-4.312, 1.547, 14.902], [-5.855, -2.968, 14.854], [-2.78, 6.028, 14.845], [-2.85, -2.337, 17.123], [-5.942, 1.235, 17.137], [-1.274, 2.139, 17.076], [-3.37, 0.378, 17.103], [-4.898, -4.106, 17.094], [-1.818, 4.86, 17.1], [-3.872, 2.995, 17.105], [-5.434, -1.488, 17.13], [-0.754, -0.58, 17.106], [-4.419, -2.626, 19.332], [-1.297, 6.336, 19.258], [-2.883, 1.854, 19.309], [-4.926, 0.081, 19.304], [-0.273, 0.997, 19.274], [-3.394, 4.575, 19.284], [-5.44, 2.716, 19.314], [-0.808, 3.618, 19.303], [-2.324, -0.864, 19.308], [-5.973, -2.876, 21.444], [-2.893, 6.036, 21.497], [-4.441, 1.545, 21.555], [-6.513, -0.208, 21.466], [-1.827, 0.724, 21.483], [-4.971, 4.276, 21.498], [-7.041, 2.41, 21.486], [-2.387, 3.339, 21.5], [-3.872, -1.138, 21.514]]}}, {"contact_face": "(001)", "contact_strains_percent": [-1.1, -3.9], "area_angstrom2": 58.5, "formula": "Al63N63Pd36V18", "electron_barrier_eV": 2.6, "hole_barrier_eV": 3.01, "interface_energy_J_per_m2": 1.95, "rough_electron_barrier_at_the_opposite_face_eV": 2.25, "k_mesh": [6, 4, 1], "largest_force_eV_per_angstrom": 0.071, "relaxation_settled": true, "thickest_mixed_layer_angstrom": 0.0, "contact_atoms": 54, "contact_atoms_over_3.6_angstrom_from_the_semiconductors": 34, "structure_from_the_learned_potential": {"lattice_angstrom": [[0.0, 5.38, 0.0], [-10.871, -2.69, 0.0], [-2.238, -2.538, 35.94]], "species": ["Pd", "Pd", "Pd", "Pd", "Pd", "Pd", "Pd", "Pd", "Pd", "Pd", "Pd", "Pd", "V", "V", "V", "V", "V", "V", "N", "N", "N", "N", "N", "N", "N", "Al", "Al", "Al", "Al", "Al", "Al", "Al", "N", "N", "N", "N", "N", "N", "N", "Al", "Al", "Al", "Al", "Al", "Al", "Al", "N", "N", "N", "N", "N", "N", "N", "Al", "Al", "Al", "Al", "Al", "Al", "Al", "N", "N", "N", "N", "N", "N", "N", "Al", "Al", "Al", "Al", "Al", "Al", "Al", "N", "N", "N", "N", "N", "N", "N", "Al", "Al", "Al", "Al", "Al", "Al", "Al", "N", "N", "N", "N", "N", "N", "N", "Al", "Al", "Al", "Al", "Al", "Al", "Al", "N", "N", "N", "N", "N", "N", "N", "Al", "Al", "Al", "Al", "Al", "Al", "Al", "N", "N", "N", "N", "N", "N", "N", "Al", "Al", "Al", "Al", "Al", "Al", "Al", "N", "N", "N", "N", "N", "N", "N", "Al", "Al", "Al", "Al", "Al", "Al", "Al", "Pd", "Pd", "Pd", "Pd", "Pd", "Pd", "Pd", "Pd", "Pd", "Pd", "Pd", "Pd", "V", "V", "V", "V", "V", "V", "Pd", "Pd", "Pd", "Pd", "Pd", "Pd", "Pd", "Pd", "Pd", "Pd", "Pd", "Pd", "V", "V", "V", "V", "V", "V"], "cartesian_positions_angstrom": [[-4.662, 2.907, -14.962], [-8.491, 2.916, -14.973], [-1.124, 2.914, -15.134], [-1.13, 0.223, -15.125], [-8.49, 0.217, -14.959], [-4.672, 0.232, -14.915], [-6.568, -1.113, -13.387], [-2.855, 4.27, -13.406], [-10.352, -1.137, -13.334], [-10.232, 1.563, -13.342], [-6.565, 1.567, -13.312], [-2.856, 1.57, -13.306], [-8.332, 3.001, -12.147], [-4.7, 3.035, -12.164], [-1.2, 3.013, -12.091], [-1.079, 0.124, -11.982], [-8.531, 0.101, -12.109], [-4.717, 0.13, -12.004], [-6.111, -0.009, -10.293], [-3.146, -0.016, -10.306], [-7.829, 2.695, -10.29], [-1.513, 2.682, -10.232], [-0.099, 0.009, -10.239], [-9.244, 0.017, -10.271], [-4.661, 2.668, -10.278], [-6.241, 1.767, -9.73], [-3.098, 1.754, -9.708], [-9.384, 1.801, -9.673], [-10.812, -0.898, -9.666], [-1.632, 4.467, -9.597], [-7.674, -0.894, -9.67], [-4.638, -0.934, -9.589], [-6.221, 1.796, -7.823], [-3.103, 1.789, -7.806], [-9.332, 1.799, -7.796], [-10.855, -0.891, -7.789], [-1.568, 4.479, -7.746], [-7.749, -0.894, -7.796], [-4.653, -0.912, -7.74], [-7.766, 2.69, -7.181], [-1.553, 2.678, -7.162], [-0.004, 0.004, -7.16], [-9.306, 0.004, -7.171], [-4.663, 2.67, -7.165], [-6.21, 0.008, -7.166], [-3.112, 0.006, -7.142], [-9.314, 0.001, -5.289], [-6.214, 0.003, -5.284], [-7.766, 2.689, -5.295], [-3.107, 0.002, -5.269], [-4.661, 2.682, -5.284], [0.001, 0.0, -5.282], [-1.552, 2.684, -5.282], [0.003, 1.793, -4.669], [-7.764, -0.898, -4.672], [-9.317, 1.793, -4.671], [-4.662, -0.899, -4.672], [-6.215, 1.793, -4.669], [-1.552, 4.481, -4.669], [-3.107, 1.793, -4.663], [0.0, 1.793, -2.781], [-7.765, -0.897, -2.781], [-9.318, 1.793, -2.781], [-4.659, -0.897, -2.781], [-6.212, 1.793, -2.781], [-1.553, 4.483, -2.781], [-3.106, 1.793, -2.781], [-9.318, 0.0, -2.193], [-6.212, 0.0, -2.193], [-7.765, 2.69, -2.193], [-3.106, 0.0, -2.193], [-4.659, 2.69, -2.193], [0.0, 0.0, -2.193], [-1.553, 2.69, -2.193], [-9.318, 0.0, -0.294], [-6.212, 0.0, -0.294], [-7.765, 2.69, -0.294], [-3.106, 0.0, -0.294], [-4.659, 2.69, -0.294], [0.0, 0.0, -0.294], [-1.553, 2.69, -0.294], [0.0, 1.793, 0.294], [-7.765, -0.897, 0.294], [-9.318, 1.793, 0.294], [-4.659, -0.897, 0.294], [-6.212, 1.793, 0.294], [-1.553, 4.483, 0.294], [-3.106, 1.793, 0.294], [0.0, 1.793, 2.193], [-7.765, -0.897, 2.193], [-9.318, 1.793, 2.193], [-4.659, -0.897, 2.193], [-6.212, 1.793, 2.193], [-1.553, 4.483, 2.193], [-3.106, 1.793, 2.193], [-9.318, 0.0, 2.781], [-6.212, 0.0, 2.781], [-7.765, 2.69, 2.781], [-3.106, 0.0, 2.781], [-4.659, 2.69, 2.781], [0.0, 0.0, 2.781], [-1.553, 2.69, 2.781], [-9.315, 0.001, 4.693], [-6.22, 0.001, 4.69], [-7.769, 2.691, 4.692], [-3.105, 0.001, 4.682], [-4.665, 2.687, 4.692], [0.007, 0.002, 4.687], [-1.547, 2.688, 4.692], [0.01, 1.79, 5.272], [-7.769, -0.9, 5.275], [-9.317, 1.792, 5.274], [-4.663, -0.892, 5.246], [-6.224, 1.793, 5.268], [-1.546, 4.488, 5.249], [-3.105, 1.794, 5.254], [-1.545, 4.493, 7.154], [-4.662, -0.888, 7.15], [-9.321, 1.79, 7.196], [-7.766, -0.903, 7.199], [-10.85, -0.902, 7.197], [-3.105, 1.799, 7.172], [-6.232, 1.792, 7.194], [-1.538, 2.706, 7.702], [-4.67, 2.704, 7.698], [-9.303, 0.009, 7.779], [-0.002, 5.37, 7.762], [-3.104, -0.008, 7.706], [-7.786, 2.691, 7.782], [-6.209, -0.009, 7.74], [-1.529, 2.701, 9.617], [-4.686, 2.696, 9.611], [-9.286, 0.005, 9.729], [-3.104, -0.017, 9.624], [-0.01, 5.356, 9.704], [-7.811, 2.682, 9.748], [-6.193, -0.023, 9.678], [-3.102, 1.809, 10.09], [-10.862, -0.896, 10.192], [-6.208, 1.782, 10.187], [-7.755, -0.898, 10.323], [-9.352, 1.77, 10.428], [-4.645, -0.923, 10.309], [-1.584, 4.458, 10.334], [-3.259, 0.37, 12.129], [-11.006, -2.351, 12.304], [-3.292, 3.091, 12.198], [-11.089, 0.374, 12.369], [-6.558, 0.335, 12.29], [-6.652, 3.06, 12.345], [-8.829, -0.976, 13.458], [-8.829, 1.7, 13.391], [-4.842, 1.717, 13.999], [-4.852, -0.973, 14.02], [-1.848, 1.713, 14.079], [-1.842, 4.411, 14.094], [-6.96, 0.38, 14.863], [-3.389, 0.367, 15.64], [-6.96, 3.058, 14.906], [-10.615, -2.313, 14.954], [-10.616, 0.368, 15.006], [-3.379, 3.06, 15.646], [-5.438, -0.972, 16.678], [-8.739, -0.968, 16.268], [-1.345, 1.718, 16.727], [-5.434, 1.72, 16.674], [-8.748, 1.723, 16.259], [-1.345, 4.409, 16.734], [-7.28, 0.375, 18.27], [-10.31, 0.373, 18.229], [-3.392, 3.064, 18.131], [-7.276, 3.067, 18.283], [-10.311, -2.315, 18.236], [-3.398, 0.375, 18.125], [-8.81, 1.717, 19.853], [-1.501, 4.411, 19.422], [-5.244, -0.978, 19.457], [-8.822, -0.975, 19.874], [-1.503, 1.714, 19.426], [-5.249, 1.725, 19.46]]}, "structure_relaxed_in_r2scan": {"lattice_angstrom": [[0.0, 5.38, 0.0], [-10.871, -2.69, 0.0], [-2.172, -2.562, 35.848]], "species": ["Pd", "Pd", "Pd", "Pd", "Pd", "Pd", "Pd", "Pd", "Pd", "Pd", "Pd", "Pd", "V", "V", "V", "V", "V", "V", "N", "N", "N", "N", "N", "N", "N", "Al", "Al", "Al", "Al", "Al", "Al", "Al", "N", "N", "N", "N", "N", "N", "N", "Al", "Al", "Al", "Al", "Al", "Al", "Al", "N", "N", "N", "N", "N", "N", "N", "Al", "Al", "Al", "Al", "Al", "Al", "Al", "N", "N", "N", "N", "N", "N", "N", "Al", "Al", "Al", "Al", "Al", "Al", "Al", "N", "N", "N", "N", "N", "N", "N", "Al", "Al", "Al", "Al", "Al", "Al", "Al", "N", "N", "N", "N", "N", "N", "N", "Al", "Al", "Al", "Al", "Al", "Al", "Al", "N", "N", "N", "N", "N", "N", "N", "Al", "Al", "Al", "Al", "Al", "Al", "Al", "N", "N", "N", "N", "N", "N", "N", "Al", "Al", "Al", "Al", "Al", "Al", "Al", "N", "N", "N", "N", "N", "N", "N", "Al", "Al", "Al", "Al", "Al", "Al", "Al", "Pd", "Pd", "Pd", "Pd", "Pd", "Pd", "Pd", "Pd", "Pd", "Pd", "Pd", "Pd", "V", "V", "V", "V", "V", "V", "Pd", "Pd", "Pd", "Pd", "Pd", "Pd", "Pd", "Pd", "Pd", "Pd", "Pd", "Pd", "V", "V", "V", "V", "V", "V"], "cartesian_positions_angstrom": [[-4.74, 2.935, -14.889], [-8.557, 2.938, -14.913], [-1.178, 2.938, -15.074], [-1.183, 0.245, -15.08], [-8.561, 0.239, -14.905], [-4.742, 0.258, -14.863], [-6.624, -1.089, -13.363], [-2.923, 4.294, -13.387], [-10.44, -1.117, -13.286], [-10.314, 1.589, -13.303], [-6.637, 1.592, -13.312], [-2.907, 1.592, -13.286], [-8.378, 3.006, -12.138], [-4.734, 3.039, -12.153], [-1.28, 3.041, -12.076], [-1.178, 0.146, -11.921], [-8.62, 0.107, -12.121], [-4.792, 0.163, -11.996], [-6.101, 0.002, -10.239], [-3.121, -0.018, -10.269], [-7.853, 2.71, -10.271], [-1.517, 2.686, -10.206], [-0.121, 0.01, -10.187], [-9.23, 0.021, -10.238], [-4.668, 2.678, -10.254], [-6.257, 1.784, -9.739], [-3.102, 1.758, -9.716], [-9.402, 1.806, -9.671], [-10.807, -0.894, -9.674], [-1.624, 4.46, -9.565], [-7.668, -0.883, -9.668], [-4.624, -0.926, -9.592], [-6.221, 1.8, -7.8], [-3.103, 1.788, -7.783], [-9.329, 1.8, -7.77], [-10.852, -0.889, -7.765], [-1.568, 4.473, -7.702], [-7.744, -0.894, -7.77], [-4.646, -0.91, -7.719], [-7.764, 2.691, -7.186], [-1.551, 2.671, -7.162], [-0.001, 0.006, -7.167], [-9.302, 0.005, -7.178], [-4.662, 2.671, -7.174], [-6.205, 0.011, -7.18], [-3.11, 0.008, -7.144], [-9.312, 0.001, -5.276], [-6.21, 0.004, -5.277], [-7.764, 2.69, -5.281], [-3.107, 0.003, -5.255], [-4.658, 2.682, -5.272], [0.003, 0.002, -5.269], [-1.551, 2.682, -5.265], [0.006, 1.793, -4.678], [-7.761, -0.896, -4.684], [-9.314, 1.794, -4.682], [-4.661, -0.9, -4.682], [-6.213, 1.793, -4.68], [-1.55, 4.481, -4.681], [-3.106, 1.793, -4.672], [0.0, 1.793, -2.781], [-7.765, -0.897, -2.781], [-9.318, 1.793, -2.781], [-4.659, -0.897, -2.781], [-6.212, 1.793, -2.781], [-1.553, 4.483, -2.781], [-3.106, 1.793, -2.781], [-9.318, 0.0, -2.193], [-6.212, 0.0, -2.193], [-7.765, 2.69, -2.193], [-3.106, 0.0, -2.193], [-4.659, 2.69, -2.193], [0.0, 0.0, -2.193], [-1.553, 2.69, -2.193], [-9.318, 0.0, -0.294], [-6.212, 0.0, -0.294], [-7.765, 2.69, -0.294], [-3.106, 0.0, -0.294], [-4.659, 2.69, -0.294], [0.0, 0.0, -0.294], [-1.553, 2.69, -0.294], [0.0, 1.793, 0.294], [-7.765, -0.897, 0.294], [-9.318, 1.793, 0.294], [-4.659, -0.897, 0.294], [-6.212, 1.793, 0.294], [-1.553, 4.483, 0.294], [-3.106, 1.793, 0.294], [0.0, 1.793, 2.193], [-7.765, -0.897, 2.193], [-9.318, 1.793, 2.193], [-4.659, -0.897, 2.193], [-6.212, 1.793, 2.193], [-1.553, 4.483, 2.193], [-3.106, 1.793, 2.193], [-9.318, 0.0, 2.781], [-6.212, 0.0, 2.781], [-7.765, 2.69, 2.781], [-3.106, 0.0, 2.781], [-4.659, 2.69, 2.781], [0.0, 0.0, 2.781], [-1.553, 2.69, 2.781], [-9.315, 0.0, 4.683], [-6.218, 0.001, 4.68], [-7.769, 2.691, 4.683], [-3.106, -0.001, 4.674], [-4.665, 2.688, 4.681], [0.005, 0.002, 4.677], [-1.55, 2.688, 4.682], [0.009, 1.791, 5.278], [-7.766, -0.899, 5.284], [-9.318, 1.792, 5.28], [-4.663, -0.894, 5.259], [-6.223, 1.792, 5.278], [-1.547, 4.487, 5.259], [-3.107, 1.793, 5.263], [-1.548, 4.491, 7.148], [-4.662, -0.892, 7.151], [-9.322, 1.79, 7.183], [-7.763, -0.902, 7.192], [-10.854, -0.902, 7.183], [-3.109, 1.797, 7.162], [-6.233, 1.79, 7.185], [-1.544, 2.701, 7.724], [-4.672, 2.699, 7.731], [-9.306, 0.008, 7.796], [-0.002, 5.37, 7.782], [-3.104, -0.008, 7.735], [-7.787, 2.688, 7.801], [-6.206, -0.009, 7.772], [-1.539, 2.695, 9.605], [-4.686, 2.691, 9.619], [-9.29, -0.001, 9.708], [-3.097, -0.017, 9.624], [-0.011, 5.358, 9.691], [-7.814, 2.675, 9.723], [-6.183, -0.024, 9.682], [-3.103, 1.808, 10.146], [-10.873, -0.892, 10.223], [-6.21, 1.784, 10.238], [-7.757, -0.902, 10.339], [-9.355, 1.764, 10.454], [-4.63, -0.928, 10.35], [-1.577, 4.448, 10.364], [-3.25, 0.388, 12.195], [-10.944, -2.33, 12.336], [-3.229, 3.111, 12.24], [-10.978, 0.39, 12.365], [-6.674, 0.337, 12.327], [-6.786, 3.046, 12.349], [-8.844, -0.972, 13.566], [-8.857, 1.702, 13.532], [-4.904, 1.721, 13.928], [-4.926, -0.98, 13.941], [-1.742, 1.721, 14.053], [-1.737, 4.414, 14.065], [-6.968, 0.393, 14.899], [-3.386, 0.373, 15.532], [-6.97, 3.048, 14.927], [-10.592, -2.303, 15.062], [-10.584, 0.356, 15.124], [-3.382, 3.064, 15.553], [-5.41, -0.968, 16.635], [-8.7, -0.971, 16.328], [-1.394, 1.719, 16.722], [-5.407, 1.722, 16.632], [-8.718, 1.723, 16.318], [-1.393, 4.409, 16.722], [-7.218, 0.374, 18.251], [-10.357, 0.376, 18.185], [-3.411, 3.063, 18.069], [-7.212, 3.062, 18.267], [-10.355, -2.313, 18.195], [-3.412, 0.374, 18.064], [-8.81, 1.724, 19.779], [-1.515, 4.41, 19.375], [-5.232, -0.973, 19.425], [-8.82, -0.972, 19.79], [-1.509, 1.719, 19.383], [-5.233, 1.719, 19.425]]}}, {"contact_face": "(001)", "contact_strains_percent": [2.9, -1.1], "area_angstrom2": 41.8, "formula": "Al45N45Pd30V16", "electron_barrier_eV": 2.75, "hole_barrier_eV": 2.86, "interface_energy_J_per_m2": 2.02, "rough_electron_barrier_at_the_opposite_face_eV": 2.42, "k_mesh": [6, 4, 1], "largest_force_eV_per_angstrom": 0.056, "relaxation_settled": true, "thickest_mixed_layer_angstrom": 0.0, "contact_atoms": 46, "contact_atoms_over_3.6_angstrom_from_the_semiconductors": 32, "structure_from_the_learned_potential": {"lattice_angstrom": [[0.0, 5.38, 0.0], [-7.765, -2.69, 0.0], [-1.809, 0.691, 38.592]], "species": ["Pd", "Pd", "Pd", "Pd", "Pd", "Pd", "Pd", "Pd", "V", "V", "V", "V", "N", "N", "N", "N", "N", "Al", "Al", "Al", "Al", "Al", "N", "N", "N", "N", "N", "Al", "Al", "Al", "Al", "Al", "N", "N", "N", "N", "N", "Al", "Al", "Al", "Al", "Al", "N", "N", "N", "N", "N", "Al", "Al", "Al", "Al", "Al", "N", "N", "N", "N", "N", "Al", "Al", "Al", "Al", "Al", "N", "N", "N", "N", "N", "Al", "Al", "Al", "Al", "Al", "N", "N", "N", "N", "N", "Al", "Al", "Al", "Al", "Al", "N", "N", "N", "N", "N", "Al", "Al", "Al", "Al", "Al", "N", "N", "N", "N", "N", "Al", "Al", "Al", "Al", "Al", "Pd", "Pd", "Pd", "Pd", "Pd", "Pd", "V", "V", "V", "V", "Pd", "Pd", "Pd", "Pd", "Pd", "Pd", "Pd", "Pd", "V", "V", "V", "V", "Pd", "Pd", "Pd", "Pd", "Pd", "Pd", "Pd", "Pd", "V", "V", "V", "V"], "cartesian_positions_angstrom": [[-4.587, 2.906, -14.801], [-0.725, 0.232, -14.783], [-0.727, 2.922, -14.774], [-4.589, 0.215, -14.727], [-6.54, -1.11, -13.293], [-6.529, 1.576, -13.23], [-2.619, 4.267, -13.233], [-2.702, 1.571, -13.23], [-4.612, 3.076, -12.128], [-0.625, 0.308, -12.104], [-0.794, 2.807, -12.079], [-4.612, 0.154, -11.947], [-6.122, -0.009, -10.274], [-0.063, 0.002, -10.277], [-3.208, -0.008, -10.268], [-4.653, 2.673, -10.261], [-1.482, 2.696, -10.262], [-6.239, 1.766, -9.721], [-3.071, 1.769, -9.712], [-1.638, 4.492, -9.673], [-7.679, -0.894, -9.654], [-4.667, -0.931, -9.548], [-6.219, 1.797, -7.812], [-3.098, 1.796, -7.808], [-1.565, 4.487, -7.795], [-7.751, -0.895, -7.784], [-4.66, -0.913, -7.709], [-1.552, 2.691, -7.179], [-0.002, 5.377, -7.178], [-4.66, 2.667, -7.157], [-3.102, 0.008, -7.156], [-6.215, 0.01, -7.153], [-6.216, 0.003, -5.275], [-3.102, 0.003, -5.277], [-4.659, 2.678, -5.277], [-0.0, -0.001, -5.291], [-1.553, 2.69, -5.292], [-0.002, 1.792, -4.673], [-4.659, -0.899, -4.676], [-6.215, 1.793, -4.666], [-1.552, 4.482, -4.672], [-3.103, 1.793, -4.667], [0.0, 1.793, -2.781], [-4.659, -0.897, -2.781], [-6.212, 1.793, -2.781], [-1.553, 4.483, -2.781], [-3.106, 1.793, -2.781], [-6.212, 0.0, -2.193], [-3.106, 0.0, -2.193], [-4.659, 2.69, -2.193], [0.0, 0.0, -2.193], [-1.553, 2.69, -2.193], [-6.212, 0.0, -0.294], [-3.106, 0.0, -0.294], [-4.659, 2.69, -0.294], [0.0, 0.0, -0.294], [-1.553, 2.69, -0.294], [0.0, 1.793, 0.294], [-4.659, -0.897, 0.294], [-6.212, 1.793, 0.294], [-1.553, 4.483, 0.294], [-3.106, 1.793, 0.294], [0.0, 1.793, 2.193], [-4.659, -0.897, 2.193], [-6.212, 1.793, 2.193], [-1.553, 4.483, 2.193], [-3.106, 1.793, 2.193], [-6.212, 0.0, 2.781], [-3.106, 0.0, 2.781], [-4.659, 2.69, 2.781], [0.0, 0.0, 2.781], [-1.553, 2.69, 2.781], [-6.212, -0.001, 4.694], [-3.104, -0.0, 4.687], [-4.656, 2.69, 4.694], [-0.003, 0.0, 4.688], [-1.554, 2.69, 4.684], [-0.007, 1.794, 5.264], [-4.653, -0.893, 5.264], [-6.215, 1.797, 5.257], [-1.555, 4.479, 5.266], [-3.099, 1.79, 5.265], [-1.554, 4.475, 7.179], [-3.096, 1.789, 7.18], [-0.012, 1.795, 7.181], [-6.217, 1.8, 7.172], [-4.646, -0.89, 7.186], [-4.652, 2.684, 7.71], [-6.217, 0.001, 7.708], [-3.084, 0.004, 7.763], [-0.014, 0.002, 7.738], [-1.559, 2.694, 7.776], [-4.652, 2.678, 9.624], [-6.214, -0.002, 9.629], [-0.019, 0.007, 9.664], [-3.066, -0.004, 9.706], [-1.57, 2.688, 9.722], [-4.64, -0.899, 10.168], [-6.231, 1.792, 10.19], [-7.771, -0.886, 10.262], [-3.116, 1.782, 10.334], [-1.527, 4.47, 10.376], [-4.847, 2.719, 12.145], [-5.136, 0.086, 12.43], [0.225, 3.86, 12.476], [-2.448, 3.705, 12.938], [0.47, 1.14, 12.653], [-2.47, 1.012, 12.91], [-0.712, 2.336, 14.468], [-0.71, -0.348, 14.49], [-4.364, 2.255, 14.475], [-4.315, -0.56, 14.52], [-6.412, -1.765, 15.498], [-2.536, 0.924, 15.749], [-6.402, 0.922, 15.452], [-2.511, 3.603, 15.783], [-0.51, 2.257, 17.101], [-4.537, 2.274, 17.117], [-0.512, 4.947, 17.104], [-4.533, -0.413, 17.12], [-2.527, 3.607, 18.455], [-6.407, -1.772, 18.462], [-2.524, 0.919, 18.446], [-6.409, 0.917, 18.462], [-0.587, 2.267, 19.768], [-4.462, 2.262, 19.778], [-0.586, 4.953, 19.772], [-4.463, -0.424, 19.78], [-2.523, 3.609, 21.165], [-6.409, -1.77, 21.147], [-2.518, 0.919, 21.159], [-6.409, 0.92, 21.181], [-4.468, -0.423, 22.486], [-0.585, 2.266, 22.483], [-4.47, 2.256, 22.484], [-0.583, 4.943, 22.499]]}, "structure_relaxed_in_r2scan": {"lattice_angstrom": [[0.0, 5.38, 0.0], [-7.765, -2.69, 0.0], [-1.842, 0.731, 38.577]], "species": ["Pd", "Pd", "Pd", "Pd", "Pd", "Pd", "Pd", "Pd", "V", "V", "V", "V", "N", "N", "N", "N", "N", "Al", "Al", "Al", "Al", "Al", "N", "N", "N", "N", "N", "Al", "Al", "Al", "Al", "Al", "N", "N", "N", "N", "N", "Al", "Al", "Al", "Al", "Al", "N", "N", "N", "N", "N", "Al", "Al", "Al", "Al", "Al", "N", "N", "N", "N", "N", "Al", "Al", "Al", "Al", "Al", "N", "N", "N", "N", "N", "Al", "Al", "Al", "Al", "Al", "N", "N", "N", "N", "N", "Al", "Al", "Al", "Al", "Al", "N", "N", "N", "N", "N", "Al", "Al", "Al", "Al", "Al", "N", "N", "N", "N", "N", "Al", "Al", "Al", "Al", "Al", "Pd", "Pd", "Pd", "Pd", "Pd", "Pd", "V", "V", "V", "V", "Pd", "Pd", "Pd", "Pd", "Pd", "Pd", "Pd", "Pd", "V", "V", "V", "V", "Pd", "Pd", "Pd", "Pd", "Pd", "Pd", "Pd", "Pd", "V", "V", "V", "V"], "cartesian_positions_angstrom": [[-4.591, 2.914, -14.752], [-0.72, 0.233, -14.738], [-0.709, 2.917, -14.731], [-4.593, 0.22, -14.702], [-6.524, -1.109, -13.267], [-6.526, 1.573, -13.225], [-2.622, 4.27, -13.241], [-2.71, 1.577, -13.23], [-4.607, 3.052, -12.125], [-0.579, 0.305, -12.112], [-0.85, 2.794, -12.095], [-4.578, 0.152, -11.938], [-6.122, -0.004, -10.218], [-0.07, 0.01, -10.263], [-3.216, -0.005, -10.224], [-4.652, 2.69, -10.243], [-1.477, 2.7, -10.245], [-6.239, 1.774, -9.728], [-3.072, 1.778, -9.717], [-1.643, 4.494, -9.679], [-7.676, -0.886, -9.652], [-4.671, -0.924, -9.536], [-6.219, 1.802, -7.791], [-3.099, 1.798, -7.787], [-1.563, 4.488, -7.777], [-7.755, -0.895, -7.762], [-4.66, -0.913, -7.681], [-1.553, 2.693, -7.184], [-0.001, 5.379, -7.182], [-4.66, 2.666, -7.16], [-3.101, 0.01, -7.165], [-6.216, 0.014, -7.164], [-6.216, 0.005, -5.267], [-3.101, 0.005, -5.268], [-4.659, 2.678, -5.264], [-0.001, -0.0, -5.279], [-1.553, 2.692, -5.28], [-0.002, 1.794, -4.682], [-4.659, -0.898, -4.687], [-6.215, 1.794, -4.674], [-1.552, 4.483, -4.681], [-3.103, 1.794, -4.675], [0.0, 1.793, -2.781], [-4.659, -0.897, -2.781], [-6.212, 1.793, -2.781], [-1.553, 4.483, -2.781], [-3.106, 1.793, -2.781], [-6.212, 0.0, -2.193], [-3.106, 0.0, -2.193], [-4.659, 2.69, -2.193], [0.0, 0.0, -2.193], [-1.553, 2.69, -2.193], [-6.212, 0.0, -0.294], [-3.106, 0.0, -0.294], [-4.659, 2.69, -0.294], [0.0, 0.0, -0.294], [-1.553, 2.69, -0.294], [0.0, 1.793, 0.294], [-4.659, -0.897, 0.294], [-6.212, 1.793, 0.294], [-1.553, 4.483, 0.294], [-3.106, 1.793, 0.294], [0.0, 1.793, 2.193], [-4.659, -0.897, 2.193], [-6.212, 1.793, 2.193], [-1.553, 4.483, 2.193], [-3.106, 1.793, 2.193], [-6.212, 0.0, 2.781], [-3.106, 0.0, 2.781], [-4.659, 2.69, 2.781], [0.0, 0.0, 2.781], [-1.553, 2.69, 2.781], [-6.209, -0.008, 4.684], [-3.1, -0.007, 4.679], [-4.654, 2.684, 4.684], [0.001, -0.006, 4.679], [-1.55, 2.683, 4.675], [-0.003, 1.786, 5.272], [-4.65, -0.901, 5.272], [-6.211, 1.788, 5.267], [-1.55, 4.471, 5.273], [-3.096, 1.784, 5.272], [-1.545, 4.46, 7.169], [-3.092, 1.777, 7.171], [-0.005, 1.781, 7.172], [-6.211, 1.786, 7.167], [-4.642, -0.903, 7.178], [-4.645, 2.671, 7.734], [-6.212, -0.014, 7.734], [-3.075, -0.011, 7.778], [-0.008, -0.012, 7.763], [-1.553, 2.678, 7.8], [-4.646, 2.664, 9.627], [-6.21, -0.019, 9.632], [-0.014, -0.011, 9.662], [-3.054, -0.023, 9.682], [-1.558, 2.662, 9.712], [-4.623, -0.908, 10.185], [-6.228, 1.774, 10.206], [-7.762, -0.911, 10.313], [-3.1, 1.753, 10.366], [-1.524, 4.441, 10.408], [-4.814, 2.723, 12.136], [-5.126, 0.099, 12.403], [0.197, 3.893, 12.462], [-2.471, 3.814, 12.968], [0.5, 1.173, 12.702], [-2.504, 1.113, 12.942], [-0.751, 2.388, 14.466], [-0.726, -0.271, 14.494], [-4.416, 2.381, 14.466], [-4.35, -0.465, 14.504], [-6.453, -1.702, 15.506], [-2.578, 0.992, 15.756], [-6.434, 0.985, 15.437], [-2.542, 3.677, 15.786], [-0.533, 2.315, 17.09], [-4.583, 2.329, 17.099], [-0.532, 5.005, 17.092], [-4.587, -0.36, 17.101], [-2.558, 3.657, 18.44], [-6.439, -1.715, 18.472], [-2.554, 0.964, 18.43], [-6.442, 0.967, 18.458], [-0.621, 2.31, 19.768], [-4.494, 2.306, 19.777], [-0.619, 4.996, 19.773], [-4.49, -0.381, 19.778], [-2.555, 3.649, 21.177], [-6.44, -1.726, 21.16], [-2.549, 0.96, 21.172], [-6.441, 0.964, 21.183], [-4.492, -0.386, 22.507], [-0.616, 2.308, 22.496], [-4.499, 2.298, 22.496], [-0.607, 4.99, 22.514]]}}], "notes_on_the_results": {"notes": ["the search could add or remove atoms at the chemical potentials given, as if from a reservoir, and the interface energy includes what that gained; had the two crystals been their only source, with pure elements left over, the same cells would give 2.07 J/m², or less if those elements reacted in turn"]}, "run_times": ["structure search with the learned potential PET-MAD, 8 runs (132 to 189 atoms): 552 to 1,303 s each on 16 vCPUs (AMD EPYC, Intel Xeon).", "r²SCAN relaxation in our DFT code, 4 runs (136 to 189 atoms): 249 to 847 s each on 16 vCPUs (AMD EPYC, Intel Xeon).", "r²SCAN single point in our DFT code (180 atoms): 2,044 s on 16 vCPUs (Intel Xeon).", "r²SCAN single point in our DFT code, 3 runs (136 to 189 atoms): 187 to 392 s each on 16 vCPUs (AMD EPYC)."]}